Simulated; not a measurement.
{"formula": "Ca3Ag3Ga", "space_group": "C2/m", "property": "Bader charges", "method": {"name": "r²SCAN, with Bader's analysis of the density", "program": "our DFT code", "known_error": "In our tests on over 100 crystals, our DFT code's and VASP's mean charges of an element differed by 0.01 e in the median, and by about 0.3 e at most, in perchlorates, where our DFT code's match a calculation with all the electrons."}, "notes": ["Sites are numbered by element in the order of the structure's list, and are given only where an element's atoms differ by 0.05 e or more.", "A Bader charge is not an oxidation state: in a salt it's usually smaller, and in an alloy it also counts how the atoms share the space.", "Our own script averages the atoms' charges, and gives any maximum of the density on a bond between two like atoms of a non-metal or metalloid to those atoms.", "Electrons between the atoms, as in an electride, count as an atom's unless the density has a maximum there."], "values": {"mean_charges_e": {"Ca": 1.37, "Ag": -1.21, "Ga": -0.47}, "charges_of_unlike_sites_e": {"Ag1": -0.9, "Ag2": -1.35, "Ag3": -1.38}, "mean_basin_volumes_Å3": {"Ca": 16.0, "Ag": 34.5, "Ga": 24.4}}, "structure": {"cell": {"a": 11.064, "b": 4.411, "c": 15.29, "beta": 109.5}, "sites": [["Ca", "4i", 0.0331, 0, 0.3883], ["Ca", "4i", 0.1054, 0, 0.9214], ["Ca", "4i", 0.2493, 0, 0.2347], ["Ag", "4i", 0.3612, 0, 0.4585], ["Ag", "4i", 0.3909, 0, 0.9216], ["Ag", "4i", 0.4607, 0, 0.7625], ["Ga", "4i", 0.2569, 0, 0.6051]], "relaxed_in": "r²SCAN", "starting_structure": "a calculated one from the Alexandria database"}, "ground_state": {"method": "r²SCAN", "program": "our DFT code", "energy_above_hull_meV_per_atom": 40, "magnetic_order": "none"}, "run_times": {"this_property": ["Our DFT code, r²SCAN single point with Bader charges (14 atoms, 288 k-points): 21 s on 16 vCPUs (AMD EPYC)."]}}